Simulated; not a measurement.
{"formula": "In4(P2S6)3", "space_group": "P2_1/c", "property": "effective masses", "method": {"name": "r²SCAN+rVV10 without spin–orbit coupling or phonons, as the bare bands' conductivity masses, averaged over each edge's carriers at 300 K", "program": "The DFT code and BoltzTraP2 26.3.1", "known_error": "In our tests against HSE06 with spin–orbit coupling, r²SCAN's mean masses were 8% off for the electrons of 12 semiconductors and 13% off for the holes of nine, which were mostly too light."}, "notes": ["The layers lie in the bc plane.", "A carrier's mass is the harmonic mean over directions.", "The distance to the next band is the least at one k-point, among the states within 0.1 eV of the edge.", "Coordinates of k are in the reciprocal axes of the conventional cell.", "The remaining notes are on the crystal's structure and ground state.", "The gap in r²SCAN+rVV10 is typically 20 to 30% too narrow, by our tests."], "values": {"electron_mass_mₑ": 0.42, "electron_masses_by_direction_mₑ": {"along b": 0.3, "at 5° from c": 0.36, "at 5° from the normal to the bc plane": 0.89}, "electron_mass_within_layers_mₑ": 0.33, "electron_density_of_states_mass_mₑ": 0.43, "effective_density_of_conduction_states_at_300_K_per_cm3": 7.2e+18, "conduction_bottom_at": "Γ", "distance_to_the_next_conduction_band_eV": 0.13, "hole_mass_mₑ": 1.2, "hole_masses_by_direction_mₑ": {"along b": 0.79, "at 5° from c": 0.9, "at 5° from the normal to the bc plane": 11}, "hole_mass_within_layers_mₑ": 0.84, "hole_density_of_states_mass_mₑ": 2.2, "effective_density_of_valence_states_at_300_K_per_cm3": 8.2e+19, "valence_top_at": "zone-boundary point k = (0.5, 0, 0)", "distance_to_the_next_valence_band_eV": 0.0}, "structure": {"cell": {"a": 6.854, "b": 10.537, "c": 18.248, "beta": 107.34}, "sites": [["In", "4e", 0.0004, 0.1497, 0.3242], ["In", "4e", 0.002, 0.179, 0.0107], ["P", "4e", 0.1691, 0.0085, 0.8533], ["P", "4e", 0.1711, 0.5129, 0.6861], ["P", "4e", 0.1704, 0.0035, 0.516], ["S", "4e", 0.2463, 0.5057, 0.584], ["S", "4e", 0.2469, 0.5107, 0.9184], ["S", "4e", 0.2465, 0.1739, 0.9158], ["S", "4e", 0.2538, 0.0183, 0.7571], ["S", "4e", 0.2517, 0.6579, 0.0818], ["S", "4e", 0.2587, 0.6523, 0.4136], ["S", "4e", 0.2581, 0.6734, 0.7459], ["S", "4e", 0.2601, 0.1487, 0.2448], ["S", "4e", 0.2606, 0.1554, 0.5851]], "relaxed_in": "r²SCAN+rVV10", "starting_structure": "a measured one from the Crystallography Open Database"}, "ground_state": {"method": "r²SCAN+rVV10", "program": "dft", "energy_above_hull_meV_per_atom": 0, "magnetic_order": "none"}, "run_times": {"this_property": ["r²SCAN+rVV10 single point with band energies, 7 runs (56 atoms, 12 k-points): from 14 s (bands at 1 k-point) to 3.0 min (bands at 320 k-points) on 16 vCPUs (AMD EPYC), summing to 13 min.", "BoltzTraP2, band interpolation and Boltzmann transport (56 atoms, 13 bands, 621 irreducible k-points): 8 s on 4 vCPUs (AMD EPYC).", "Together these used 3.4 vCPU-hours."]}}